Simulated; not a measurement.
{"formula": "TlInBr3", "space_group": "P2_1/c", "property": "electric field gradients and quadrupole couplings", "method": {"name": "r²SCAN+rVV10", "program": "dft", "known_error": "In our tests on 74 crystals, 83 quadrupole couplings of various elements lay typically 10% from the measured ones, and within 25% four times in five, though small ones can be far off."}, "notes": ["The gradients are for atoms at rest. Vzz is the tensor's principal value of largest size. A coupling is the size of eQVzz/h, for the isotope's tabulated quadrupole moment Q (Stone, IAEA, INDC(NDS)-0833, 2021). A site's number counts its element's sites in the structure's order.", "Spin–orbit coupling is left out, which can move the gradients at and beside Tl and In. In our tests it moved some heavy elements' by next to nothing, and Bi's in Bi₂Se₃ by over half.", "We haven't compared a gradient at Tl with measurement, so the known error doesn't cover it.", "The remaining notes are on the crystal's structure and ground state.", "Without spin–orbit coupling, the gap in r²SCAN+rVV10 of a halide of Tl or Pb is typically about 10% too narrow."], "caution": "Some of these results are doubtful; see the notes after them.", "structure": {"cell": {"a": 7.441, "b": 9.045, "c": 12.039, "beta": 120.63}, "sites": [["Tl", "4e", 0.2951, 0.1337, 0.2513], ["In", "4e", 0.3439, 0.5982, 0.432], ["Br", "4e", 0.07, 0.0059, 0.7108], ["Br", "4e", 0.1478, 0.6891, 0.5422], ["Br", "4e", 0.5335, 0.6668, 0.9171]], "relaxed_in": "r²SCAN+rVV10", "starting_structure": "a calculated one from the Alexandria database"}, "values": {"sites": {"Tl": {"Vzz_1e21_V_per_m2": -7.24, "asymmetry": 0.96}, "In": {"Vzz_1e21_V_per_m2": -12.5, "asymmetry": 0.3, "isotope": "115In", "quadrupole_coupling_size_MHz": 233, "highest_NQR_line_MHz": 38.5}, "Br1": {"Vzz_1e21_V_per_m2": 27.0, "asymmetry": 0.38, "Vzz_axis": "towards a neighbouring In", "isotope": "79Br", "quadrupole_coupling_size_MHz": 202, "highest_NQR_line_MHz": 103}, "Br2": {"Vzz_1e21_V_per_m2": 28.4, "asymmetry": 0.22, "Vzz_axis": "towards a neighbouring In", "isotope": "79Br", "quadrupole_coupling_size_MHz": 212, "highest_NQR_line_MHz": 107}, "Br3": {"Vzz_1e21_V_per_m2": 25.1, "asymmetry": 0.1, "Vzz_axis": "towards a neighbouring In", "isotope": "79Br", "quadrupole_coupling_size_MHz": 187, "highest_NQR_line_MHz": 93.9}}}, "ground_state": {"method": "r²SCAN+rVV10", "program": "dft", "energy_above_hull_meV_per_atom": 46, "magnetic_order": "none"}, "notes_on_the_results": {"notes": ["By Löwdin's projections, Br1's p orbital along the axis of Vzz holds 1.61 electrons, and the two across it 1.86 each on average; Br2's p orbital along the axis of Vzz holds 1.61 electrons, and the two across it 1.86 each on average; Br3's p orbital along the axis of Vzz holds 1.63 electrons, and the two across it 1.85 each on average. These counts move charge from anions to cations, so they compare only between sites with like neighbours, and to about 0.03 electron. In our tests such counts followed large changes of a gradient, but not always those of about 10%.", "Where the asymmetry is near 1, Vzz's sign and axis say little.", "The remaining notes are on the crystal's structure and ground state.", "The crystal's relaxation moved far from the starting structure.", "Started from a learned potential's guess instead, DFT relaxes the crystal into another form, with space group P2_1/c and 33.38 Å³ per atom, which is 25 meV per atom lower.", "The crystal lies 46 meV per atom above another structure of this formula, one built by analogy with a form of KInBr₃, in space group P-3."]}, "run_times": {"this_property": ["r²SCAN+rVV10 single point with electric field gradients (20 atoms, 60 k-points): 15 s on 16 vCPUs (Intel Xeon).", "r²SCAN+rVV10 single point (20 atoms, 60 k-points): 11 s on 16 vCPUs (AMD EPYC).", "Together these used 6.9 vCPU-minutes."]}}